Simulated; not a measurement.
{"formula": "Ca2SnSe3", "space_group": "P-3m1", "property": "large polarons", "method": {"name": "r²SCAN+rVV10, by Fröhlich's model and Feynman's solution of it, from the band masses, the Born charges and the vibrations at Γ, with the response to a field in r²SCAN", "program": "dft", "known_error": "In our tests on six simple semiconductors and halides, the electrons' coupling lay within 20% of the value that follows from measurements in five (listed by Devreese, arXiv:cond-mat/0004497) and was half of it in CuCl (whose measured phonon we took from memory), and holes, edges of d or f bands and compounds of Pb, Bi or Po weren't tested."}, "notes": ["Spin–orbit coupling is left out. Where an edge is made of the levels of Sn or Se, other than s levels, it can change that carrier's mass severalfold, and the other values change with the mass.", "Masses are in electron masses, at the polar phonons' energy from each band edge, and α is the Fröhlich coupling. The model leaves out short-range forces, which can trap a carrier whatever its α.", "The remaining notes are on the crystal's structure and ground state.", "The gap in r²SCAN+rVV10 is typically 20 to 30% too narrow, by our tests."], "structure": {"cell": {"a": 4.199, "c": 10.391}, "sites": [["Ca", "2d", "1/3", "2/3", 0.3366], ["Sn", "1a", 0, 0, 0], ["Se", "1b", 0, 0, 0.5], ["Se", "2d", "1/3", "2/3", 0.8265]], "relaxed_in": "r²SCAN+rVV10", "starting_structure": "a calculated one from the Open Quantum Materials Database"}, "values": {"electron_frohlich_coupling": 1.36, "electron_polaron_binding_meV": 31, "electron_polaron_mass_m_e": 0.35, "hole_frohlich_coupling": 1.65, "hole_polaron_binding_meV": 36, "hole_polaron_mass_m_e": 0.52, "mean_longitudinal_polar_phonon_meV": 22}, "ground_state": {"method": "r²SCAN+rVV10", "program": "dft", "energy_above_hull_meV_per_atom": 48, "magnetic_order": "none"}, "notes_on_the_results": {"notes": ["ε∞ is 7.38 and ε₀ is 29.5, and 1/ε∞ − 1/ε₀, as a mean over directions, is 0.100. The longitudinal polar modes that screen most lie between 9 and 31 meV. One mean stands for them only roughly.", "Electrons, at A: the conductivity mass is 0.27, and α uses ⟨√m⟩² = 0.29. Summed over the polar modes, α is 1.36, and with a mean phonon of 22 meV the length √(ħ/2mω) is 24.6 Å. The polaron is bound by 30.6 meV, and its mass is 0.35.", "Holes, at A: the conductivity mass is 0.38, and α uses ⟨√m⟩² = 0.40. Summed over the polar modes, α is 1.65, and with a mean phonon of 22 meV the length √(ħ/2mω) is 21.0 Å. The polaron is bound by 36.4 meV, and its mass is 0.52."]}, "run_times": {"this_property": ["r²SCAN+rVV10 finite-difference Γ-point phonons with their ground state (6 atoms, 144 k-points): 34 s on 16 vCPUs (Intel Xeon).", "r²SCAN DFPT permittivity and Born charges with their ground state (6 atoms, 144 k-points, further k-points of its own for the field's response): 30 s on 16 vCPUs (Intel Xeon).", "r²SCAN+rVV10 single point with band energies (6 atoms, 72 k-points, bands at 56 k-points): 12 s on 4 vCPUs (Intel Xeon).", "Together these used 18 vCPU-minutes."]}}